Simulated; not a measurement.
{"formula": "WBr3Cl", "space_group": "P-1", "property": "altermagnetism and spin splitting", "method": {"name": "r²SCAN+U+rVV10 (U = 3 eV on W)", "program": "dft", "known_error": "Its classing of a given order agreed with a second analysis for all 137 antiferromagnets in our tests, so it is as sure as the calculated order and structure."}, "notes": ["These values belong to the calculated collinear order, which may well not be the real one, and another order would have others.", "The values leave out spin–orbit coupling.", "The remaining notes are on the crystal's structure and ground state.", "The magnetic orders were compared without spin–orbit coupling, which is strong on W, and can change which is lowest.", "r²SCAN+U+rVV10 can choose the wrong magnetic order, or give one to a crystal that really has none.", "With a U, an order of the d orbitals can distort a crystal far more than it really does."], "caution": "The crystal's structure or ground state is in some doubt; see the notes after the results.", "values": {"is_altermagnet": false, "largest_spin_moment_within_a_sphere_μB": 1.37}, "structure": {"cell": {"a": 7, "b": 7.121, "c": 7.302, "alpha": 103.99, "beta": 106.43, "gamma": 116.48}, "sites": [["W", "2i", 0.2493, 0.249, 0.0001], ["Br", "2i", 0.0347, 0.775, 0.3112], ["Br", "2i", 0.4619, 0.7233, 0.6895], ["Br", "2i", 0.4668, 0.7008, 0.1728], ["Cl", "2i", 0.0275, 0.8171, 0.8437]], "relaxed_in": "r²SCAN+U+rVV10 (U = 3 eV on W)", "starting_structure": "a calculated one, made by putting other elements into a structure from the Materials Project or the Crystallography Open Database and relaxing it with the learned potential PET-OMat"}, "ground_state": {"method": "r²SCAN+U+rVV10", "program": "dft", "energy_above_hull_meV_per_atom": 35, "magnetic_order": "antiferromagnetic"}, "notes_on_the_results": {"notes": ["In the calculated order, spins are parallel out to 3.70 Å, and opposed in all of the W–W pairs at 3.73 Å. The real crystal's pattern can be another.", "It isn't an altermagnet, since a translation takes one spin's atoms to the other's, which makes the two spins' bands the same at every k-point. None of the orders that were searched is one.", "The remaining notes are on the crystal's structure and ground state.", "The crystal's relaxation began in space group C2/m with 10 atoms in the primitive cell, and didn't keep that symmetry.", "A U works against bonds between atoms of Mo or W, and favours moments in their place. In this crystal, atoms of Mo or W have moments, and their polyhedra share edges or faces. Not all such neighbours really bond. But if these do, their moments, their couplings and the gap may be false, and a form with shorter bonds may be more stable.", "The gap in r²SCAN+U+rVV10 may be too narrow, but a U on Mo or W can also open a gap in a crystal that is really a metal."]}}